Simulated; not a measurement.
{"material": "amorphous Al₇₇Hf₂₃ oxide", "family": "amorphous high-κ oxides", "design": {"base": "Al", "second": "Hf", "second_percent": 23, "third": null, "third_percent": 0, "fourth": null, "fourth_percent": 0, "nitrogen": 0}, "nominal_atomic_percent": {"Al": 29.45, "Hf": 8.8, "O": 61.76}, "method": "One cell of this glass, which learned potentials quenched from the melt and DFT then relaxed. One cell's values scatter about the glass's. Springs kept the hot anions from pairing. So fast a quench leaves more disorder than a real glass has, and the composition may really crystallise or unmix. VASP then calculated the cells in r²SCAN+rVV10 at one k-point, without spin. A cell counts as relaxed if no force is over 0.15 eV/Å. A learned potential proposes how the ions follow a strain or a field, and directions in which it slides are pinned. That can leave one cell's modulus a fifth too high. The moduli are Voigt's averages, an upper bound. Neighbours are counted within 1.32 times the cation's usual distance to its three nearest anions, and their means are over the cations. The mean bond length averages each kind of bond's median. The formation energy is from the elements' crystals and molecules, whose runs had their own cutoff and k-meshes, with no correction. The electrons' responses are plain r²SCAN's. The spectrum is of independent electrons on a finer mesh, with the empty bands raised by HSE06's shift. Tauc's line is fitted where α is 30,000 to 200,000 per cm, and no gap is given where it ends well below the cells' lowest transitions. The index is at 633 nm, from ε∞ in a finite field, with that spectrum's dispersion.", "check_against_measurements": {"summary": "Against measurements on dense films and bulk glasses of oxides and oxynitrides, this method's mean error, and its root-mean-square error in a change, were: density 1% low and 5% (45 cases); Young's modulus 18% low and 21% (29 cases); index 1% high and 3% (34 cases); dielectric constant κ 3% low and 37% (76 cases); Tauc gap 13% low and 23% (31 cases, and 1 with no value). Over amorphous materials of all sorts, they were 1% high and 2% for 50 bond lengths, and 1% high and 13% for 53 coordination numbers. No formation energy or thermal conductivity was compared.", "properties": {"density": {"bar": "met", "least_change_taken_as_resolved": "12%"}, "Young's modulus": {"bar": "missed, with an error in a change of 21% (23% among films), against a bar of 11% and 64% for predicting no change", "least_change_taken_as_resolved": "26%"}, "refractive index": {"bar": "missed, with an error in a change of 4.1% among films, against a bar of 3.5% and 19% for predicting no change", "least_change_taken_as_resolved": "7%"}, "dielectric constant κ": {"bar": "missed, with an error in a change of 37% (45% among films), against a bar of 15% and 90% for predicting no change", "least_change_taken_as_resolved": "57%"}, "Tauc gap": {"bar": "missed, with an error in a change of 23%, against a bar of 9% and 39% for predicting no change", "least_change_taken_as_resolved": "26%"}, "mean bond length": {"bar": "missed, with an error in a change of 2.7% among films, against a bar of 2% and 22% for predicting no change", "least_change_taken_as_resolved": "4%"}, "mean coordination number": {"bar": "missed, with an error in a change of 13% (15% among films), against a bar of 10% and 69% for predicting no change", "least_change_taken_as_resolved": "17%"}}}, "atoms_in_the_cell": {"Al": 30, "Hf": 9, "O": 63}, "density_g_per_cm3": 5.079, "youngs_modulus_gpa": 172.4, "mean_coordination": 5.077, "mean_bond_length_angstrom": 1.901, "formation_energy_ev_per_atom": -3.369, "bulk_modulus_gpa": 136.956, "shear_modulus_gpa": 66.811, "failures": [], "structure_from_the_learned_potential": {"cubic_cell_side_angstrom": 10.382, "positions_angstrom": {"Al": [[10.331, 2.036, 6.206], [9.355, 1.155, 3.364], [0.114, 3.982, 9.476], [1.79, 2.184, 3.779], [6.414, 1.483, 0.388], [2.424, 8.174, 2.271], [5.542, 4.048, 2.104], [3.234, 0.377, 5.765], [2.206, 3.507, 6.491], [3.779, 4.881, 8.207], [8.207, 6.023, 2.082], [10.354, 3.804, 1.649], [9.177, 1.333, 0.248], [4.075, 1.742, 8.624], [4.696, 0.117, 2.988], [6.012, 9.751, 8.491], [3.515, 1.903, 1.239], [6.945, 7.424, 10.191], [0.806, 1.033, 8.591], [7.351, 2.049, 7.921], [3.976, 7.331, 9.637], [0.578, 8.998, 10.014], [7.25, 3.333, 3.996], [3.601, 6.172, 5.538], [5.836, 7.199, 7.301], [7.651, 9.317, 2.043], [2.981, 9.29, 8.015], [1.193, 8.298, 5.186], [7.485, 4.103, 10.145], [10.235, 8.524, 2.63]], "Hf": [[0.877, 6.588, 7.687], [2.9, 5.302, 1.29], [9.055, 9.271, 7.778], [5.391, 7.494, 2.941], [8.208, 4.662, 6.904], [8.464, 7.288, 5.093], [0.681, 5.329, 4.126], [6.645, 0.022, 5.533], [4.894, 2.997, 5.449]], "O": [[0.159, 2.227, 9.679], [2.817, 1.209, 2.714], [3.671, 0.524, 7.443], [0.764, 3.717, 5.464], [7.703, 0.466, 1.104], [3.417, 4.445, 5.297], [1.204, 4.536, 0.405], [8.793, 2.699, 6.88], [2.078, 4.866, 7.704], [10.183, 7.36, 4.028], [0.315, 1.408, 4.504], [1.355, 2.231, 7.384], [9.905, 5.065, 8.18], [4.505, 6.04, 7.063], [6.726, 4.131, 5.504], [4.696, 0.48, 4.776], [6.12, 1.814, 6.498], [5.048, 0.987, 1.479], [6.406, 9.637, 3.453], [4.701, 7.193, 4.75], [10.278, 7.987, 6.489], [2.37, 9.279, 6.177], [4.064, 3.231, 7.58], [7.491, 0.266, 7.582], [0.993, 8.631, 1.248], [9.741, 5.204, 2.597], [9.736, 10.244, 9.733], [7.323, 6.895, 3.527], [7.43, 6.634, 6.793], [7.887, 2.07, 9.65], [6.347, 8.295, 1.221], [2.542, 7.52, 8.408], [9.148, 9.856, 3.017], [1.846, 6.625, 5.629], [3.818, 3.572, 1.684], [7.434, 8.717, 9.063], [1.447, 9.001, 3.603], [6.197, 3.258, 0.644], [7.026, 3.99, 8.393], [3.761, 5.447, 9.811], [7.323, 4.427, 2.655], [1.326, 3.681, 2.921], [4.907, 5.716, 2.202], [5.678, 6.918, 9.063], [10.169, 0.429, 7.178], [9.778, 2.048, 1.878], [10.214, 7.809, 8.967], [7.446, 5.851, 0.413], [8.822, 7.806, 1.685], [2.092, 6.381, 2.885], [3.041, 1.904, 9.967], [5.721, 8.954, 6.819], [7.945, 1.731, 4.248], [9.34, 5.466, 5.405], [3.251, 7.368, 0.859], [1.725, 9.962, 9.052], [5.522, 2.926, 3.58], [8.229, 9.17, 5.73], [4.414, 9.048, 9.098], [9.171, 4.065, 0.285], [2.85, 2.069, 5.284], [5.662, 1.085, 9.142], [3.948, 8.943, 2.742]]}}, "structure_relaxed_by_dft": {"cubic_cell_side_angstrom": 10.383, "positions_angstrom": {"Al": [[10.336, 2.049, 6.206], [9.351, 1.148, 3.364], [0.12, 3.988, 9.487], [1.791, 2.181, 3.784], [6.415, 1.478, 0.384], [2.425, 8.182, 2.277], [5.544, 4.039, 2.105], [3.239, 0.371, 5.762], [2.21, 3.507, 6.496], [3.78, 4.881, 8.215], [8.208, 6.015, 2.079], [10.356, 3.806, 1.656], [9.176, 1.335, 0.243], [4.076, 1.741, 8.618], [4.697, 0.122, 2.991], [6.013, 9.752, 8.488], [3.512, 1.898, 1.24], [6.949, 7.422, 10.188], [0.8, 1.034, 8.584], [7.349, 2.055, 7.921], [3.979, 7.339, 9.642], [0.572, 8.996, 10.012], [7.247, 3.334, 4.0], [3.601, 6.18, 5.541], [5.828, 7.202, 7.293], [7.653, 9.311, 2.04], [2.984, 9.292, 8.015], [1.184, 8.302, 5.188], [7.492, 4.097, 10.148], [10.236, 8.517, 2.624]], "Hf": [[0.875, 6.587, 7.682], [2.911, 5.304, 1.298], [9.052, 9.275, 7.773], [5.387, 7.49, 2.933], [8.211, 4.669, 6.908], [8.462, 7.291, 5.091], [0.687, 5.331, 4.136], [6.655, 0.041, 5.528], [4.892, 3.01, 5.456]], "O": [[0.153, 2.229, 9.673], [2.821, 1.205, 2.718], [3.677, 0.521, 7.439], [0.765, 3.712, 5.47], [7.704, 0.457, 1.093], [3.409, 4.453, 5.295], [1.212, 4.539, 0.413], [8.787, 2.701, 6.868], [2.08, 4.866, 7.71], [10.187, 7.356, 4.028], [0.307, 1.412, 4.5], [1.363, 2.227, 7.382], [9.902, 5.066, 8.19], [4.498, 6.039, 7.069], [6.729, 4.136, 5.506], [4.705, 0.487, 4.776], [6.115, 1.825, 6.509], [5.05, 0.983, 1.477], [6.412, 9.636, 3.452], [4.724, 7.187, 4.762], [10.274, 7.991, 6.486], [2.372, 9.275, 6.176], [4.059, 3.232, 7.575], [7.492, 0.268, 7.579], [0.998, 8.635, 1.244], [9.741, 5.202, 2.609], [9.736, 10.249, 9.728], [7.324, 6.903, 3.517], [7.426, 6.637, 6.786], [7.885, 2.078, 9.65], [6.347, 8.288, 1.221], [2.544, 7.518, 8.413], [9.151, 9.852, 3.014], [1.846, 6.631, 5.634], [3.82, 3.565, 1.686], [7.442, 8.715, 9.061], [1.439, 9.005, 3.602], [6.201, 3.253, 0.648], [7.025, 3.997, 8.396], [3.763, 5.45, 9.82], [7.323, 4.426, 2.659], [1.325, 3.679, 2.929], [4.914, 5.704, 2.205], [5.676, 6.928, 9.061], [10.16, 0.44, 7.173], [9.773, 2.047, 1.878], [10.217, 7.805, 8.964], [7.44, 5.846, 0.413], [8.824, 7.801, 1.681], [2.101, 6.39, 2.894], [3.049, 1.902, 9.967], [5.724, 8.956, 6.821], [7.931, 1.72, 4.249], [9.358, 5.472, 5.422], [3.273, 7.373, 0.875], [1.714, 9.96, 9.038], [5.519, 2.931, 3.582], [8.226, 9.17, 5.727], [4.412, 9.056, 9.103], [9.176, 4.069, 0.292], [2.853, 2.068, 5.282], [5.663, 1.086, 9.137], [3.949, 8.946, 2.761]]}}, "run_times": ["melt and quench on the learned potential PET-MAD-S 1.6 (with VASP's single points, to correct its pressure), 6 runs (102 atoms): 4,087 to 11,148 s each on 4 vCPUs (AMD EPYC, Intel Xeon).", "r²SCAN+rVV10 relaxation in VASP, 6 runs (102 atoms): 201 to 461 s each on 16 vCPUs (AMD EPYC, Intel Xeon).", "r²SCAN response to a field in VASP, 4 runs (102 atoms): 662 to 1,243 s each on 16 vCPUs (AMD EPYC).", "r²SCAN+rVV10 force constants in VASP, 4 runs (102 atoms): 458 to 693 s each on 16 vCPUs (AMD EPYC, Intel Xeon).", "r²SCAN+rVV10 elastic constants in VASP, 6 runs (102 atoms): 647 to 1,034 s each on 16 vCPUs (AMD EPYC, Intel Xeon).", "HSE06 levels in VASP, 4 runs (102 atoms): 118 to 156 s each on 16 vCPUs (AMD EPYC).", "r²SCAN optical spectrum in VASP, 4 runs (102 atoms): 335 to 755 s each on 16 vCPUs (AMD EPYC, Intel Xeon)."]}